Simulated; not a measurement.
{"title": "A matched pair for the selective deposition of Mo: MoCl₅, with BuPO₃H₂ as the inhibitor, on Co(0001) and on SiO₂", "precursor": "MoCl₅ [molybdenum pentachloride]", "inhibitor": "BuPO₃H₂ [butylphosphonic acid]", "co-reactant": "H₂ [hydrogen]", "series": ["Selective deposition: MoCl₅ [molybdenum pentachloride], after BuPO₃H₂ [butylphosphonic acid], on two surfaces. The first is each member in turn, and the second is amorphous SiO₂ with 4.1 OH per nm²", "Selective deposition: MoCl₅ [molybdenum pentachloride], after each inhibitor, on two surfaces. The first is bare Co(0001), and the second is amorphous SiO₂ with 4.1 OH per nm²"], "method": "Plane-wave PAW DFT, on periodic slabs. Learned potentials quenched any glass and proposed the poses and paths, and r²SCAN+rVV10 refined the lowest, so it gives the structures, bond lengths and charges. The other functionals' energies are single points on those structures, with hybrids only where the slab has a gap. A lower pose or path may exist, and only a few sorts of first reaction were searched. On a layer those were up to three sorts at what is left of the surface, and one attack on the inhibitor.", "known_errors": "Such calculations failed our test of whether they predict a measured selectivity. A kinetic rule, which we fixed beforehand, turned their energies into a call of growth on one surface, on the other, or with no selectivity. It was right for 22 of 50 published cases (44%), where always saying “no selectivity” is right for 25. Of the 25 selective cases it got 6 and had 3 backwards, and it called 9 of the other 25 selective. Where all the functionals agreed it was right for 19 of 38. On 24 further cases it got 11, as does that same guess. This tests the slabs, the energies and that rule together, and says nothing of any one energy's accuracy. The simpler comparisons of rates that are given here weren't tested themselves, and neither they nor the methods' agreement should be read as a forecast of whether or where a film grows. Each surface is one small, ideal patch, which is taken to stay as it is. A rate is that of the most reactive site that was found, however scarce, so a face with few such sites can seem as reactive as one with many. Steps, grain boundaries, dirt, later reactions, the precursor's decomposition in the gas and the growth of nuclei are left out, so a ratio of first steps' rates isn't a film's selectivity. This method's transition states missed our check against measurements: r²SCAN+rVV10 put 18 of 19, mostly of small molecules on silicon and metals, lower against the gas than experiments do, and was off by 0.38 eV on average (76% of their mean size, or 3.7 decades in a rate at 250 °C), and rev-vdW-DF2 by 0.30 eV (59%). A second check judged r²SCAN+rVV10's mean errors by pass marks that we fixed beforehand. Its measurements are mostly of small molecules, and its desorptions mostly of weakly bound ones, near 200 K. The 55 free-energy barriers to desorption from metals were 22% off, mostly too high, which passes, but is no better than guessing one value for all (rev-vdW-DF2 was 30% off, mostly too low, and misses). Without Au and Ag r²SCAN+rVV10's error is 32%, which would miss. The 31 on bare oxides and graphite were 18% off, which passes (rev-vdW-DF2 was 29% off, and misses). The 20 prefactors of desorption were 1.5 decades off, mostly too high, which only just passes, but is no better than guessing one value for all. The 16 free-energy barriers to a first reaction on metals were 26% off, mostly too low, which misses (rev-vdW-DF2 was 26% off, mostly too low, and misses). The 14 free-energy barriers to a layer's decomposition on metals were 51% off, mostly too high, which misses, and is no better than guessing one value for all (rev-vdW-DF2 was 50% off, and misses). The worst was four times too high, in a perfect layer that left its fragments no free site, and 3 more layers gave no value. The 10 chances that a precursor reacts at a collision were 4.2 decades off, too high in 8, which misses, and is no better than guessing one value for all (rev-vdW-DF2 was 4.0 decades off, too high in 8, and misses). About half of those references are our estimates from the dose that saturates a face, whereas the calculation is for its best site. The 12 chances that H₂ or CH₄ reacts at a collision with a metal were 1.6 decades off, too high in 12, which passes (rev-vdW-DF2 was 1.0 decades off, too high in 10, and passes). The 43 full layers' densities were 27% off, which misses. On metals the outcome was right for 42 of 43 molecules that react on heating, and 18 of 27 that leave whole, which misses. Another 5 of its slowest cases hadn't ended. No rate was checked for a precursor of Mo, Ru or Hf, on a native oxide, or for any precursor on a layer. The SiO₂ slab isn't in its lowest form. The values here count from the slab as it was prepared, unless they say otherwise.", "definitions": "Energies are electronic ones, in eV, with no zero-point term. A binding energy, a top and a reaction energy count from the surface and the molecule apart, and are negative where they lie lower. A reaction's top is its highest saddle, or what stands in for one, and its products may lie higher still. Its barrier is that top above the whole molecule's bound state, as it's given. No barrier was searched between that state and the gas or a path's start, so the desorption barrier is taken as the binding's size. A reaction's values are those of the site where its path was followed, and its product may lie lower at another. A table of the fastest reaction's rates takes each method's own fastest at each temperature. But on a layer each reaction's way in from the gas was followed too, and gives the top where it's the harder step. A layer's loss counts from the intact layer, with any co-reactant apart. It's that of one of the better-held molecules, so a weaker one may go sooner, and the last ones later. A method that has no value for it is given r²SCAN+rVV10's in the fates. Those and the uptakes are a freshly dosed layer's, before any co-reactant. A star marks what is bound to the surface, and ·H a molecule or ligand that has taken up a hydrogen.", "rates": {"about": "Rates are by transition-state theory, from each named method's energies on r²SCAN+rVV10's structures, with a value for each temperature. The spread is the range of the methods' logarithms. rev-vdW-DF2 and optB88-vdW are close kin, so their agreement shows little. Gases are ideal, with their translation, rigid rotation, symmetry number and spin. Calculated vibrations are r²SCAN+rVV10's harmonic ones, of the whole molecule and of the surface's light atoms that it engages. A small imaginary one counts as real, and any under 50 cm⁻¹ is raised to that. Vibrations from the clean face are r²SCAN+rVV10's harmonic ones for the same sort of state without the inhibitor, so they leave out any entropy that crowding takes. Estimated vibrations come from a rule of ours, which turns a gas's rigid motions into soft vibrations and is fitted to calculated ones, so their prefactors are only typical ones. On 919 calculated states, most of them outside that fit, it misses the free energy's thermal part by 12% on average (about 13-fold in a rate at 280 °C), and by far more with bulky ligands, so it's shifted to match a like calculated state where there is one. Every site is taken to cover 0.2 nm², to match the calculated one, to ignore its neighbours and to trap each molecule that strikes it while it's empty. Desorption follows from that by detailed balance. “At once” marks a constant over kT/h, about 10¹³ s⁻¹, where this theory fails and no spread is given. A reaction's rate is how fast an unreacted site is converted for good, if that were its only reaction. A product can fall back until its by-product leaves, or until a further step uses it up, which is assumed to take a second. Only the time that a site spends unreacted is counted, so a rate can exceed that step's. A reaction with no barrier, whose product lies below the bound molecule, is taken straight from the gas, with no wait as that molecule, so its rate is an upper limit. A layer's group that leaves as a molecule counts as lost only once it's in the gas. An H atom that splits off an arriving molecule on a metal is assumed not to return. The rate includes the wait for a molecule, so it can't exceed the collisions, and methods that all reach that limit may still differ on the barrier. Tunnelling, other conformers and a weakly bound molecule's free gliding are left out, so the spread isn't the whole error. These are single steps on an ideal face, and not rates of growth.", "celsius": [250, 400, 550], "pressures_Pa": {"precursor": 10, "inhibitor": 100, "co-reactant": 100}}, "surfaces": {"Co(0001)": {"is": "bare Co(0001)", "work_function_eV": {"r²SCAN+rVV10": 5.11}}, "SiO₂": {"is": "amorphous SiO₂ with 4.1 OH per nm²", "note": "This is one patch of 1.5 nm² of one glass, whose sites differ from each other and from other patches'. It has strained small rings, and hollows about 5 Å deep.", "slab's_band_edges_from_the_vacuum_eV": {"r²SCAN+rVV10": {"highest_filled": -8.15, "lowest_empty": -1.93}, "HSE06-D3(BJ)": {"highest_filled": -9.09, "lowest_empty": -1.75}}}}, "precursor_on_the_clean_surfaces": {"Co(0001)": {"cell": "0.84 nm², 64 atoms before the gas, 3×3 k-points and 510 eV", "doubts": ["Some of these results are doubtful; see the notes after them."], "whole_molecule": {"held_by": "3 bonds between its Mo and the face's Co and 10 bonds between its Cl and the face's Co", "shortest_distances_Å": {"its Mo to the face's Co": 2.64, "its Cl to the face's Co": 2.32}, "its_most_stretched_bond": "Mo–Cl, by 22%", "bader_charge_of_the_bound_molecule_e": -1.38, "binding_energy_eV": {"r²SCAN+rVV10": -4.72, "rev-vdW-DF2": -3.93, "optB88-vdW": -3.9, "spread": "0.82 eV (17%)"}, "vibrations": "calculated", "desorption": {"log10_prefactor_per_second_at_400_C": 17.1, "log10_rate_constant_per_second": {"r²SCAN+rVV10": [-27.1, -17.2, -11.0], "rev-vdW-DF2": [-19.4, -11.3, -6.1], "optB88-vdW": [-19.2, -11.0, -5.9], "spread": [7.9, 6.2, 5.1]}}}, "fastest_reaction_by_r²SCAN+rVV10_at_400_C": {"equation": "MoCl₅ → MoCl₄* + Cl*", "doubts": ["Some of these results are doubtful; see the notes after them."], "sort": "scission of its Mo–Cl bond", "bader_charge_of_the_gas's_atoms_at_its_end_e": -1.61, "reaction_energy_eV": {"r²SCAN+rVV10": -5.56, "rev-vdW-DF2": -4.76, "optB88-vdW": -4.7, "spread": "0.86 eV (15%)"}, "vibrations": "calculated", "notes_on_the_results": {"doubts": ["No barrier was found on the path to its product, so its rate is an upper limit.", "Its reaction energy is that of a lower form of the product, to which no way was calculated."]}}, "notes_on_the_results": {"doubts": ["The bound molecule has a bond far longer than in the gas (Mo–Cl, by 22%), so it's only loosely called whole."]}}, "SiO₂": {"whole_molecule": {"held_by": "1 bond between its Mo and the face's O and 1 hydrogen bond between its Cl and the face's H", "shortest_distances_Å": {"its Mo to the face's O": 2.28, "its Cl to the face's H": 2.11}, "bader_charge_of_the_bound_molecule_e": -0.04, "binding_energy_eV": {"r²SCAN+rVV10": -1.08, "rev-vdW-DF2": -0.9, "optB88-vdW": -1.18, "HSE06-D3(BJ)": -1.15, "spread": "0.28 eV (26%)"}, "vibrations": "calculated", "desorption": {"log10_prefactor_per_second_at_400_C": 17.6, "log10_rate_constant_per_second": {"r²SCAN+rVV10": [8.3, 10.4, 11.7], "rev-vdW-DF2": [10.0, 11.7, 12.8], "optB88-vdW": [7.4, 9.7, 11.1], "HSE06-D3(BJ)": [7.6, 9.9, 11.3], "spread": [2.6, 2.0, 1.7]}}}, "fastest_reaction_by_r²SCAN+rVV10_at_400_C": {"equation": "O–H* + MoCl₅ → O–MoCl₄* + HCl", "doubts": ["Some of these results are doubtful; see the notes after them."], "sort": "exchange of its Cl with the face's O–H", "lengths_at_its_top_Å": {"O–H, parting": 1.83, "H–Cl, forming": 1.31, "Mo–O, forming": 1.96}, "reaction_energy_with_the_by_product_in_the_gas_eV": {"r²SCAN+rVV10": -0.2, "rev-vdW-DF2": -0.15, "optB88-vdW": -0.4, "HSE06-D3(BJ)": -0.35, "spread": "0.25 eV (125%)"}, "the_same_with_the_product_settled_to_a_lower_form_which_the_rates_do_not_use_eV": {"r²SCAN+rVV10": -0.67, "rev-vdW-DF2": -0.5, "optB88-vdW": -0.65, "HSE06-D3(BJ)": -0.72, "spread": "0.22 eV (33%)"}, "desorption_barrier_of_the_by_product_eV": {"r²SCAN+rVV10": 0.34, "rev-vdW-DF2": 0.31, "optB88-vdW": 0.4, "HSE06-D3(BJ)": 0.37, "spread": "0.09 eV (26%)"}, "vibrations": "calculated", "log10_prefactor_per_second_at_400_C": 13.3, "notes_on_the_results": {"doubts": ["Another proposed path, which might be lower, came to nothing in DFT."]}}, "other_reactions": [{"equation": "MoCl₅ → MoCl₄* + Cl*", "no_result": "DFT followed it, but its top, its product or its rate was unsound, so its values are left out. As calculated it wasn't clearly faster than those that are given, though it might be."}]}}, "inhibitor_on_the_clean_surfaces": {"Co(0001)": {"cell": "1.47 nm², 112 atoms before the gas, 3×3 k-points and 540 eV", "whole_molecule": {"held_by": "3 bonds between its O and the face's Co", "shortest_distances_Å": {"its O to the face's Co": 2.13}, "its_most_stretched_bond": "P–O, by 4%", "bader_charge_of_the_bound_molecule_e": -0.06, "binding_energy_eV": {"r²SCAN+rVV10": -1.75, "rev-vdW-DF2": -1.25, "optB88-vdW": -1.36, "spread": "0.50 eV (29%)"}, "vibrations": "calculated", "desorption": {"log10_prefactor_per_second_at_400_C": 18.9, "log10_rate_constant_per_second": {"r²SCAN+rVV10": [2.7, 6.4, 8.6], "rev-vdW-DF2": [7.6, 10.1, 11.7], "optB88-vdW": [6.5, 9.3, 11.0], "spread": [4.9, 3.7, 3.1]}}}, "fastest_reaction_by_r²SCAN+rVV10_at_400_C": {"equation": "BuPO₃H₂ → O₂P(OH)Bu* + H*, by O–H scission", "doubts": ["Some of these results are doubtful; see the notes after them."], "sort": "scission of its O–H bond", "lengths_at_its_top_Å": {"O–H, parting": 1.31}, "bader_charge_of_the_gas's_atoms_at_its_end_e": -1.08, "reaction_energy_eV": {"r²SCAN+rVV10": -2.53, "rev-vdW-DF2": -1.96, "optB88-vdW": -2.1, "spread": "0.57 eV (23%)"}, "vibrations": "calculated", "log10_prefactor_per_second_at_400_C": 13.3, "notes_on_the_results": {"doubts": ["Its reaction energy is that of a lower form of the product, to which no way was calculated."]}}, "other_reactions": [{"equation": "BuPO₃H₂ → C₄H₁₀O₃P* + H*, by C–H scission", "r²SCAN+rVV10": {"reaction_energy_eV": -1.42}}]}, "SiO₂": {"whole_molecule": {"held_by": "2 hydrogen bonds between its O and the face's H and 2 hydrogen bonds between its H and the face's O", "shortest_distances_Å": {"its O to the face's H": 1.61, "its H to the face's O": 1.77}, "bader_charge_of_the_bound_molecule_e": 0.02, "binding_energy_eV": {"r²SCAN+rVV10": -1.62, "rev-vdW-DF2": -1.52, "optB88-vdW": -1.73, "HSE06-D3(BJ)": -1.7, "ωB97M-V": -1.57, "spread": "0.21 eV (13%)"}, "vibrations": "calculated", "desorption": {"log10_prefactor_per_second_at_400_C": 20.5, "log10_rate_constant_per_second": {"r²SCAN+rVV10": [5.8, 9.1, 11.2], "rev-vdW-DF2": [6.8, 9.9, 11.8], "optB88-vdW": [4.8, 8.3, 10.5], "HSE06-D3(BJ)": [5.0, 8.5, 10.7], "ωB97M-V": [6.3, 9.5, 11.5], "spread": [2.0, 1.6, 1.3]}}}, "fastest_reaction_by_r²SCAN+rVV10_at_400_C": {"equation": "OH* + BuPO₃H₂ → O₂P(OH)Bu* + H₂O", "sort": "condensation of its O–H with the face's O–H group", "lengths_at_its_top_Å": {"O–H, parting": 1.57, "Si–O, parting": 2.0, "H–O, forming": 1.0, "Si–O, forming": 1.71}, "reaction_energy_with_the_by_product_in_the_gas_eV": {"r²SCAN+rVV10": -0.85, "rev-vdW-DF2": -0.8, "optB88-vdW": -0.96, "HSE06-D3(BJ)": -0.97, "ωB97M-V": -0.88, "spread": "0.17 eV (20%)"}, "the_same_with_the_product_settled_to_a_lower_form_which_the_rates_do_not_use_eV": {"r²SCAN+rVV10": -1.06, "rev-vdW-DF2": -1.01, "optB88-vdW": -1.19, "HSE06-D3(BJ)": -1.18, "ωB97M-V": -1.04, "spread": "0.18 eV (17%)"}, "desorption_barrier_of_the_by_product_eV": {"r²SCAN+rVV10": 0.46, "rev-vdW-DF2": 0.36, "optB88-vdW": 0.41, "HSE06-D3(BJ)": 0.38, "ωB97M-V": 0.41, "spread": "0.10 eV (22%)"}, "vibrations": "calculated", "log10_prefactor_per_second_at_400_C": 12.1}, "other_reactions": [{"equation": "BuPO₃H₂ → O₂P(OH)Bu* + H*, by O–H scission, opening one of the face's Si–O bonds", "doubts": ["Some of these results are doubtful; see the notes after them."], "r²SCAN+rVV10": {"reaction_energy_eV": -1.45}, "notes_on_the_results": {"doubts": ["At 400 °C its product mostly falls back.", "Its top has no imaginary vibration among the atoms that were moved, so it's very flat, or needs more of the face to move.", "Its reaction energy is that of a lower form of the product, to which no way was calculated."]}}]}}, "inhibitor_layers": {"Co(0001)": {"form": "a layer of PC₄H₁₀O₃ from BuPO₃H₂, held by O–Co bonds (BuPO₃H₂ → PC₄H₁₀O₃* + ½ H₂)", "molecules_in_the_cell": 8, "molecules_per_nm2": 5.4, "height_Å": 8.6, "bonds_to_the_face": {"O–Co": {"for_each_molecule": 2.5, "mean_Å": 2.06}}, "share_of_the_face_hidden_from_above": 1.0, "widest_opening_from_above_Å": 0.0, "widest_opening_with_one_missing_Å": 1.6, "energy_of_adding_the_first_eV": {"r²SCAN+rVV10": -2.06, "rev-vdW-DF2": -1.34, "optB88-vdW": -1.49, "spread": "0.72 eV (35%)"}, "loss_by_heat": {"equation": "C₄H₁₀O₃P* → C₄H₁₀O₂P* + O*", "doubts": ["An acid's layer on a metal may also decompose by C–H scission, which wasn't searched, and so may go far sooner than this.", "Some of these results are doubtful; see the notes after them."], "reaction_energy_eV": {"r²SCAN+rVV10": 1.33, "rev-vdW-DF2": 1.4, "optB88-vdW": 1.49, "spread": "0.16 eV (12%)"}, "vibrations": "calculated and estimated", "notes_on_the_results": {"doubts": ["By r²SCAN+rVV10 at 400 °C its product mostly falls back, so its rate of crossing is an upper limit on its decomposing by this path.", "In C₄H₁₀O₃P* → C₄H₁₀O₂P* + O* nothing was followed to the gas. Its products lie where the path ended, which may be far above their lowest places. So the molecule may decompose nearly as fast as it crosses that top."]}}, "loss_by_H₂": {"equation": "C₄H₁₀O₃P* + H₂ → BuPO₃H₂ + H*", "doubts": ["Some of these results are doubtful; see the notes after them."], "vibrations": "calculated", "notes_on_the_results": {"doubts": ["This is of H₂'s binding. No bound state of the whole molecule was found.", "The layer is crowded, in that its weakest molecule gains 0.4 eV less than a lone one in r²SCAN+rVV10. Any one molecule's loss can relieve that, so a fast loss may only thin the layer."]}}}, "SiO₂": {"form": "a layer of PC₄H₁₀O₃ from BuPO₃H₂, held by O–Si bonds, in place of some of the face's OH (BuPO₃H₂ + OH* → PC₄H₁₀O₃* + H₂O)", "molecules_in_the_cell": 5, "molecules_per_nm2": 3.4, "height_Å": 6.0, "bonds_to_the_face": {"O–Si": {"for_each_molecule": 1.0, "mean_Å": 1.62}}, "hydrogen_bonds": {"the face's O–H to its O": {"for_each_molecule": 0.2, "mean_Å": 1.59}, "its O–H to the face's O": {"for_each_molecule": 0.2, "mean_Å": 1.89}}, "share_of_the_face_hidden_from_above": 0.88, "widest_opening_from_above_Å": 2.2, "widest_opening_with_one_missing_Å": 2.9, "face's_protons_left_in_the_cell": {"O–H": 1}, "energy_of_adding_the_first_eV": {"r²SCAN+rVV10": -1.03, "rev-vdW-DF2": -1.0, "optB88-vdW": -1.17, "HSE06-D3(BJ)": -1.16, "ωB97M-V": -1.01, "spread": "0.17 eV (17%)"}, "loss_by_heat": {"equation": "C₄H₁₀O₃P* + H* → BuPO₃H₂", "doubts": ["Some of these results are doubtful; see the notes after them."], "note": "In r²SCAN+rVV10 its top is crossed far faster than this, and the rate is set by the escape of what leaves.", "reaction_energy_with_the_by_product_in_the_gas_eV": {"r²SCAN+rVV10": 3.76, "rev-vdW-DF2": 3.46, "optB88-vdW": 3.73, "HSE06-D3(BJ)": 3.72, "ωB97M-V": 3.72, "spread": "0.30 eV (8%)"}, "vibrations": "calculated", "notes_on_the_results": {"doubts": ["The layer is crowded, in that its weakest molecule gains 0.4 eV less than a lone one in r²SCAN+rVV10. Any one molecule's loss can relieve that, so a fast loss may only thin the layer.", "At the end of the path of C₄H₁₀O₃P* + H* → BuPO₃H₂, what should leave has given a proton away, and is still bonded to the face's Si. So that state isn't the equation's products, and no energy is given for those on the surface."]}}, "loss_by_H₂": {"equation": "C₄H₁₀O₃P* + H₂ → BuPO₃H₂ + H*", "doubts": ["Some of these results are doubtful; see the notes after them."], "vibrations": "calculated", "notes_on_the_results": {"doubts": ["The layer is crowded, in that its weakest molecule gains 0.4 eV less than a lone one in r²SCAN+rVV10. Any one molecule's loss can relieve that, so a fast loss may only thin the layer."]}}}}, "precursor_on_a_full_layer": {"Co(0001)": {"note": "These take the layer as given, though r²SCAN+rVV10 doesn't show it to stay at 400 or 550 °C.", "cell": "1.47 nm², with 256 atoms in the slab and its layer, 2×2 k-points and a cutoff of 540 eV", "doubts": ["Some of these results are doubtful; see the notes after them."], "whole_molecule": {"held_by": "the charge that it has traded with the surface, with no bond or hydrogen bond, going by distances", "shortest_distances_Å": {"its Cl to an inhibitor's H": 2.72}, "height_of_its_Mo_above_the_undisturbed_layer's_highest_heavy_atom_Å": 3.0, "bader_charge_of_the_bound_molecule_e": -0.53, "binding_energy_eV": {"r²SCAN+rVV10": -1.15, "rev-vdW-DF2": -0.81, "optB88-vdW": -0.99, "spread": "0.34 eV (30%)"}, "vibrations": "estimated", "desorption": {"log10_prefactor_per_second_at_400_C": 16.8, "log10_rate_constant_per_second": {"r²SCAN+rVV10": [7.2, 9.4, 10.7], "rev-vdW-DF2": [10.4, 11.8, 12.7], "optB88-vdW": [8.7, 10.5, 11.7], "spread": [3.2, 2.4, 2.0]}}}, "notes_on_the_results": {"doubts": ["The bound precursor is partly or wholly an ion, with no bond to the face or the layer. Such ions repel, so this binding holds only for about one to a cell, and doesn't show that they would fill the sites. No hybrid checked that transfer of charge, which semilocal functionals tend to overstate.", "The search took the layer to a lower form. Relaxed alone in r²SCAN+rVV10, it lies 0.11 eV lower for the bound precursor, and that energy counts from it. No barrier to the layer's change was calculated."]}}, "SiO₂": {"doubts": ["Some of these results are doubtful; see the notes after them."], "not_searched": ["The clean face's reaction MoCl₅ → MoCl₄* + Cl* wasn't searched here."], "whole_molecule": {"held_by": "no bond or hydrogen bond, going by distances", "shortest_distances_Å": {"its Mo to an inhibitor's O": 3.42}, "height_of_its_Mo_above_the_undisturbed_layer's_highest_heavy_atom_Å": -1.8, "bader_charge_of_the_bound_molecule_e": 0.01, "binding_energy_eV": {"r²SCAN+rVV10": -0.8, "rev-vdW-DF2": -0.63, "optB88-vdW": -0.97, "HSE06-D3(BJ)": -0.9, "spread": "0.34 eV (42%)"}, "vibrations": "estimated", "desorption": {"log10_prefactor_per_second_at_400_C": 16.5, "log10_rate_constant_per_second": {"r²SCAN+rVV10": [11.3, 12.5, 13.2], "rev-vdW-DF2": [12.9, "at once", "at once"], "optB88-vdW": [9.7, 11.2, 12.2], "HSE06-D3(BJ)": [10.3, 11.7, 12.6], "spread": [3.2, null, null]}}}, "fastest_reaction_by_r²SCAN+rVV10_at_400_C": {"equation": "[C₄H₉O₃P]H* + MoCl₅ → [C₄H₉O₃P]MoCl₄* + HCl, where the inhibitor's group is in square brackets", "doubts": ["Some of these results are doubtful; see the notes after them."], "sort": "an attack at the inhibitor's own O–H", "lengths_at_its_top_Å": {"O–H, parting": 1.31, "H–Cl, forming": 1.49, "Mo–O, forming": 2.1}, "reaction_energy_with_the_by_product_in_the_gas_eV": {"r²SCAN+rVV10": 0.03, "rev-vdW-DF2": 0.1, "optB88-vdW": -0.19, "HSE06-D3(BJ)": -0.1, "spread": "0.29 eV"}, "desorption_barrier_of_the_by_product_eV": {"r²SCAN+rVV10": 0.67, "rev-vdW-DF2": 0.6, "optB88-vdW": 0.7, "HSE06-D3(BJ)": 0.67, "spread": "0.10 eV (15%)"}, "vibrations": "calculated and estimated", "log10_prefactor_per_second_at_400_C": 12.2, "notes_on_the_results": {"doubts": ["Its saddle wasn't followed down to the reactants and the products.", "Its product's acid group has another O that could also bond to the Mo. That chelate wasn't searched for, and may be lower."]}}, "notes_on_the_results": {"doubts": ["D3's coefficients for Mo switch near these structures, by a step of about 0.10 eV for each such atom, so HSE06-D3(BJ)'s values are less sure."]}}}, "precursor_on_a_layer_with_one_molecule_missing": {"Co(0001)": {"note": "These take the layer as given, though r²SCAN+rVV10 doesn't show it to stay at 400 or 550 °C.", "cell": "1.47 nm², with 238 atoms in the slab and its layer, 2×2 k-points and a cutoff of 540 eV", "doubts": ["Some of these results are doubtful; see the notes after them."], "not_searched": ["The products of scission of its Mo–Cl bond didn't keep their bonds as DFT relaxed them."], "whole_molecule": {"held_by": "the charge that it has traded with the surface, with no bond or hydrogen bond, going by distances", "shortest_distances_Å": {"its Cl to an inhibitor's H": 2.62}, "height_of_its_Mo_above_the_undisturbed_layer's_highest_heavy_atom_Å": 1.1, "bader_charge_of_the_bound_molecule_e": -0.62, "binding_energy_eV": {"r²SCAN+rVV10": -1.49, "rev-vdW-DF2": -1.18, "optB88-vdW": -1.46, "spread": "0.31 eV (21%)"}, "vibrations": "estimated", "desorption": {"log10_prefactor_per_second_at_400_C": 16.8, "log10_rate_constant_per_second": {"r²SCAN+rVV10": [3.9, 6.8, 8.6], "rev-vdW-DF2": [6.8, 9.1, 10.5], "optB88-vdW": [4.2, 7.0, 8.8], "spread": [2.9, 2.3, 1.9]}}}, "notes_on_the_results": {"doubts": ["The whole precursor binds more strongly once it has entered between the inhibitors, which is listed as a reaction.", "The bound precursor is partly or wholly an ion, with no bond to the face or the layer. Such ions repel, so this binding holds only for about one to a cell, and doesn't show that they would fill the sites. No hybrid checked that transfer of charge, which semilocal functionals tend to overstate."]}}, "SiO₂": {"not_searched": ["The clean face's reaction MoCl₅ → MoCl₄* + Cl* wasn't searched here."], "whole_molecule": {"held_by": "bonding of its Mo to an inhibitor's O and hydrogen bonding of its Cl to the face's H", "shortest_distances_Å": {"its Cl to the face's H": 2.18, "its Mo to an inhibitor's O": 2.05}, "height_of_its_Mo_above_the_undisturbed_layer's_highest_heavy_atom_Å": -3.0, "bader_charge_of_the_bound_molecule_e": -0.15, "binding_energy_eV": {"r²SCAN+rVV10": -1.66, "rev-vdW-DF2": -1.53, "optB88-vdW": -1.87, "HSE06-D3(BJ)": -1.83, "spread": "0.34 eV (20%)"}, "vibrations": "estimated", "desorption": {"log10_prefactor_per_second_at_400_C": 17.6, "log10_rate_constant_per_second": {"r²SCAN+rVV10": [2.2, 5.6, 7.8], "rev-vdW-DF2": [3.4, 6.6, 8.6], "optB88-vdW": [0.1, 4.0, 6.5], "HSE06-D3(BJ)": [0.5, 4.3, 6.7], "spread": [3.3, 2.6, 2.1]}}}, "fastest_reaction_by_r²SCAN+rVV10_at_400_C": {"equation": "[C₄H₉O₃P]H* + MoCl₅ → [C₄H₉O₃P]MoCl₄* + HCl, where the inhibitor's group is in square brackets", "doubts": ["Some of these results are doubtful; see the notes after them."], "sort": "an attack at the inhibitor's own O–H, with the precursor bonding to that group's free O", "reaction_energy_with_the_by_product_in_the_gas_eV": {"r²SCAN+rVV10": 0.0, "rev-vdW-DF2": 0.0, "optB88-vdW": -0.33, "HSE06-D3(BJ)": -0.2, "spread": "0.33 eV"}, "vibrations": "estimated", "notes_on_the_results": {"doubts": ["Its energy rises all the way to its products, with no transition state.", "Its product's acid group has another O that could also bond to the Mo. That chelate wasn't searched for, and may be lower.", "In the learned potential its products didn't keep the equation's bonds while they lay together on the surface, so only their energy apart is given."]}}}}, "comparison": {"about": "These are calculated steps on ideal slabs, and no forecast of whether or where a film grows, even where the methods agree. A rule that we built on such steps called 22 of 50 published cases of selective deposition rightly (44%), where always saying “no selectivity” gets 25. What follows comes from the same states as the rates above. The precursor's uptake is how often an empty site gains it for at least a second. Where the bound molecule stays that long, every collision is assumed to count, less any that a calculated saddle before that state turns back. Otherwise it's the collisions times the chance of its likeliest reaction that leaves its central atom there. It has a range where a product can fall back or carry that atom off, or where the whole molecule, if it ignored its neighbours, would fill most sites but leaves within a second, as the further step that uses that state up takes a second or no time. Where r²SCAN+rVV10 has a by-product leave within that second, its calculated exit is the further step, and gives no range. By our own criterion the inhibitor stays where a lone molecule takes the layer's form within 100 s at 100 Pa, and then can't return to the gas within a second. A form that loses an H to a metal, or an acidic one to a bare metallic nitride's N or a metal's adsorbed O (whose hop to the metal is assumed), stays instead unless it's over 0.2 eV uphill in free energy, with that H adsorbed or gone as H₂ at 0.1 Pa, and always where we lack the H's energy. The layer is then taken to be complete, unless heat removes one of its molecules, or takes one over the top of a scission on a metal (other than a β hydrogen's), within a second, which may only thin it, and the precursor then has no rate. Nor has it where a form that wouldn't last crosses such a top, or loses one of two fragments other than H, sooner than it returns to the gas. Otherwise, where no form stays the surface is taken to be clean, though a few molecules may still break there, and where only another form does, whose layer wasn't calculated, the precursor has no rate. A layer is full by our own cut-off on what a further molecule gains, and a missing molecule's site is as it was before the inhibitor came. Further bonds, cross-links and reactions of a molecule's leftover ligands are left out, and only a few sorts of loss were searched. A form that has given off a by-product is assumed not to return, though on a hydroxylated oxide it might, by taking a neighbouring OH's proton.", "the_inhibitor's_fate": {"Co(0001)": {"note": "These leave out a possible way of decomposing, which wasn't searched.", "r²SCAN+rVV10": ["stays", "thins or decomposes", "thins or decomposes"], "rev-vdW-DF2": ["stays", "may decompose", "thins or decomposes"], "optB88-vdW": ["stays", "may decompose", "thins or decomposes"]}, "SiO₂": {"r²SCAN+rVV10": ["stays", "stays", "stays"], "rev-vdW-DF2": ["stays", "stays", "stays"], "optB88-vdW": ["stays", "stays", "stays"], "HSE06-D3(BJ)": ["stays", "stays", "stays"], "ωB97M-V": ["stays", "stays", "stays"]}}, "log10_of_the_precursor's_uptake_on_Co(0001)_over_that_on_SiO₂": {"without the inhibitor": {"r²SCAN+rVV10": [1.0, 1.8, 2.2], "rev-vdW-DF2": [2.0, 2.5, 2.8], "optB88-vdW": [0.0, 0.4, 1.0], "spread": [2.0, 2.1, 1.8]}}, "at_400_C": {"without the inhibitor": "By r²SCAN+rVV10, on Co(0001) the precursor binds by 4.7 eV and stays, and is assumed to be taken up at every collision, which is an upper limit, as any barrier on its way in is left out. On Co(0001) its bound state already has a bond far longer than in the gas, and so is partly reacted. On SiO₂ the precursor is taken up by reacting (O–H* + MoCl₅ → O–MoCl₄* + HCl), at about 10^2 s⁻¹. On SiO₂ that reaction may have an easier way than the one that is given, so the rate may be too low. Its calculated uptake is at least tenfold faster on Co(0001) by r²SCAN+rVV10 and rev-vdW-DF2, but within tenfold on the two by optB88-vdW. It's over 1 s⁻¹ on both by all 3 methods."}}, "run_times": {"about": "Measured hours of all the calculations that this pair draws on, most of which other records share. A card is a GPU.", "programs": ["dft", "dft", "PET-MAD-S 1.6.0", "PET-OMat-S 1.0.0", "simple-dftd3 1.7"], "r²SCAN+rVV10": {"core_hours": 5545.7}, "rev-vdW-DF2": {"core_hours": 343.95}, "optB88-vdW": {"core_hours": 339.73}, "HSE06-D3(BJ)": {"core_hours": 3.9, "card_hours": 0.3}, "ωB97M-V": {"core_hours": 3.34, "card_hours": 0.28}, "searches, and other runs": {"core_hours": 1434.62, "card_hours": 0.26}}}